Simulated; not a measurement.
{"formula": "Hg2SnBr2", "space_group": "R-3m", "property": "effective masses", "method": {"name": "r²SCAN+rVV10 without spin–orbit coupling or phonons, as the bare bands' conductivity masses, averaged over each edge's carriers at 300 K", "program": "The DFT code and BoltzTraP2 26.3.1", "known_error": "In our tests against HSE06 with spin–orbit coupling, r²SCAN's mean masses were 8% off for the electrons of 12 semiconductors and 13% off for the holes of nine, which were mostly too light."}, "notes": ["A carrier's mass is the harmonic mean over directions.", "The distance to the next band is the least at one k-point, among the states within 0.1 eV of the edge.", "Spin–orbit coupling on its heavy atoms can change the masses markedly.", "Coordinates of k are in the reciprocal axes of the conventional cell.", "The remaining notes are on the crystal's structure and ground state.", "The gap in r²SCAN+rVV10 is typically 20 to 30% too narrow, by our tests."], "values": {"electron_mass_mₑ": 0.3, "electron_masses_by_direction_mₑ": {"in the ab plane": 0.32, "along c": 0.27}, "electron_density_of_states_mass_mₑ": 0.29, "effective_density_of_conduction_states_at_300_K_per_cm3": 3.9e+18, "conduction_bottom_at": "zone-boundary point k = (0, 0, 1.5)", "distance_to_the_next_conduction_band_eV": 1.48, "hole_mass_mₑ": 0.42, "hole_masses_by_direction_mₑ": {"in the ab plane": 0.92, "along c": 0.2}, "hole_density_of_states_mass_mₑ": 0.53, "effective_density_of_valence_states_at_300_K_per_cm3": 9.5e+18, "valence_top_at": "zone-boundary point k = (0, 0, 1.5)", "distance_to_the_next_valence_band_eV": 2.11}, "structure": {"cell": {"a": 4.178, "c": 33.563}, "sites": [["Hg", "6c", 0, 0, 0.1364], ["Sn", "3a", 0, 0, 0], ["Br", "6c", 0, 0, 0.3856]], "relaxed_in": "r²SCAN+rVV10", "starting_structure": "a calculated one from the Alexandria database"}, "ground_state": {"method": "r²SCAN+rVV10", "program": "dft", "energy_above_hull_meV_per_atom": 135, "magnetic_order": "none"}, "run_times": {"this_property": ["r²SCAN+rVV10 single point with band energies, 4 runs (5 atoms, 64 k-points): from 5 s (bands at 18 k-points) to 14 s (bands at 162 k-points) on 4 vCPUs (Intel Xeon), summing to 35 s.", "r²SCAN+rVV10 single point with band energies, 2 runs (5 atoms, 64 k-points, bands at 320 k-points): 3 to 4 s each on 16 vCPUs (AMD EPYC).", "BoltzTraP2, band interpolation and Boltzmann transport (5 atoms, 2 bands, 274 irreducible k-points): 14 s on 4 vCPUs (Intel Xeon).", "Together these used 5.1 vCPU-minutes."]}}